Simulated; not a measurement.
{"formula": "Ba3Gd2O7", "space_group": "I4/mmm", "property": "electric field gradients and quadrupole couplings", "method": {"name": "r²SCAN", "program": "dft", "known_error": "In our tests on 74 crystals, none a known magnet or with a U, 83 quadrupole couplings lay typically 10% from the measured ones, but small ones can be far off, and in four salts with nearly degenerate d orbitals Fe's Mössbauer splittings were mostly 1.6 to 3 times too large."}, "notes": ["The gradients are for atoms at rest. Vzz is the tensor's principal value of largest size. A coupling is the size of eQVzz/h, for the isotope's tabulated quadrupole moment Q (Stone, IAEA, INDC(NDS)-0833, 2021). A site's number counts its element's sites in the structure's order.", "Spin–orbit coupling is left out, which can move the gradients at and beside Gd. In our tests it moved some heavy elements' by next to nothing, and Bi's in Bi₂Se₃ by over half.", "The gradient at Gd is less sure than the known error says: in our tests on three metals, Gd's was 0.4 to 1.6 times the measured one.", "The gradients are those of the magnetic state, whose order, uneven filling of the orbitals or slight distortion can give a site a gradient or an asymmetry that the structure's symmetry forbids. Where it makes a site's atoms differ, the largest is given. An NQR line leaves out the hyperfine field of that order, which would split it.", "The remaining notes are on the crystal's structure and ground state.", "Without a U, r²SCAN can turn an insulating oxide or halide with moments into a metal.", "r²SCAN can give a metal moments that are too large, or that the real one lacks, and can choose the wrong order."], "caution": "Some of these results are doubtful; see the notes after them.", "structure": {"cell": {"a": 4.403, "c": 22.027}, "sites": [["Ba", "2a", 0, 0, 0], ["Ba", "4e", 0, 0, 0.1847], ["Gd", "4e", 0, 0, 0.4002], ["O", "2b", 0, 0, 0.5], ["O", "4e", 0, 0, 0.2999], ["O", "8g", 0, 0.5, 0.0982]], "relaxed_in": "r²SCAN", "starting_structure": "a calculated one from the Alexandria database"}, "values": {"sites": {"Ba1": {"Vzz_1e21_V_per_m2": 1.14, "asymmetry": 0.0, "isotope": "137Ba", "quadrupole_coupling_size_MHz": 6.51, "highest_NQR_line_MHz": 3.26}, "Ba2": {"Vzz_1e21_V_per_m2": -9.73, "asymmetry": 0.0, "isotope": "137Ba", "quadrupole_coupling_size_MHz": 55.5, "highest_NQR_line_MHz": 27.8}, "Gd": {"Vzz_1e21_V_per_m2": 7.6, "asymmetry": 0.0, "isotope": "155Gd", "quadrupole_coupling_size_MHz": 234, "highest_NQR_line_MHz": 117}, "O1": {"Vzz_1e21_V_per_m2": 7.82, "asymmetry": 0.0, "Vzz_axis": "along c (towards a neighbouring Gd)", "isotope": "17O", "quadrupole_coupling_size_MHz": 4.84, "highest_NQR_line_MHz": 1.45}, "O2": {"Vzz_1e21_V_per_m2": 3.32, "asymmetry": 0.0, "Vzz_axis": "along c (towards a neighbouring Gd)", "isotope": "17O", "quadrupole_coupling_size_MHz": 2.05, "highest_NQR_line_MHz": 0.616}, "O3": {"Vzz_1e21_V_per_m2": 2.64, "asymmetry": 0.12, "Vzz_axis": "at right angles to c (towards a neighbouring Gd)", "isotope": "17O", "quadrupole_coupling_size_MHz": 1.64, "highest_NQR_line_MHz": 0.49}}}, "ground_state": {"method": "r²SCAN", "program": "dft", "energy_above_hull_meV_per_atom": 100, "magnetic_order": "ferromagnetic", "kind_of_order_is_decided_in_this_method": false}, "notes_on_the_results": {"notes": ["By Löwdin's projections, O1's p orbital along the axis of Vzz holds 1.42 electrons, and the two across it 1.71 each on average; O2's p orbital along the axis of Vzz holds 1.52 electrons, and the two across it 1.69 each on average; O3's p orbital along the axis of Vzz holds 1.53 electrons, and the two across it 1.68 each on average. These counts move charge from anions to cations, so they compare only between sites with like neighbours, and to about 0.03 electron. In our tests such counts followed large changes of a gradient, but not always those of about 10%.", "At Ba1, Ba2 and Gd, a coarser mesh of k-points may change the gradient by up to a quarter, or by 0.04 × 10²¹ V/m² where it is small.", "The remaining notes are on the crystal's structure and ground state.", "The magnetic order is undecided, since the lowest states are too close to rank with confidence."]}, "run_times": {"this_property": ["r²SCAN single point with electric field gradients, 2 runs (12 atoms, spin-polarised): 28 s (800 k-points) and 29 s (512 k-points) on 16 vCPUs (AMD EPYC).", "r²SCAN single point (12 atoms, 512 k-points, spin-polarised): 29 s on 16 vCPUs (AMD EPYC).", "Together these used 23 vCPU-minutes."]}}